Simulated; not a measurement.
{"formula": "LaTeS", "space_group": "P4/nmm", "property": "plasma frequency and Fermi velocity", "method": {"name": "r²SCAN+rVV10", "program": "The DFT code and BoltzTraP2 26.3.1", "known_error": "In our tests on 28 metals, its plasma frequencies missed the measured ones by 13% in the median and were mostly too high, most of all in the magnets Fe and FeSn, at 1.7 and 2.6 times the measured."}, "notes": ["BoltzTraP2 interpolated the bands from 2024 irreducible k-points. The sums over the Fermi surface are at 300 K, without spin–orbit coupling. The plasma frequency is Drude's, unscreened. All electrons are taken to have one mean free path λ, which isn't calculated. Correlations that make electrons heavier are left out."], "values": {"plasma_frequency_eV": 5.31, "rms_fermi_velocity_1e5_m_per_s": 12.1, "resistivity_times_mean_free_path_1e-16_ohm_m2": 22.7, "lowest_plasma_frequency_eV": 1.28, "highest_plasma_frequency_eV": 6.44, "resistivity_times_mean_free_path_along_best_axis_1e-16_ohm_m2": 15.9, "resistivity_times_mean_free_path_along_worst_axis_1e-16_ohm_m2": 158}, "structure": {"origin_choice": 2, "cell": {"a": 4.333, "c": 8.63}, "sites": [["La", "2c", 0.25, 0.25, 0.3023], ["Te", "2a", 0.75, 0.25, 0], ["S", "2c", 0.25, 0.25, 0.6334]], "relaxed_in": "r²SCAN+rVV10", "starting_structure": "a calculated one from the Alexandria database"}, "ground_state": {"method": "r²SCAN+rVV10", "program": "dft", "energy_above_hull_meV_per_atom": 64, "magnetic_order": "none"}, "notes_on_the_results": {"notes": ["The plasma frequency is 6.44 eV in the ab plane and 1.28 along c, with a root mean square of 5.31. On their own k-mesh, these sums have 0.20 states per eV and atom at the Fermi level.", "The resistivity times λ is 15.9 × 10⁻¹⁶ Ω m² in the ab plane and 158 along c, with a harmonic mean of 22.7."]}, "run_times": {"this_property": ["r²SCAN+rVV10 single point with band energies, 2 runs (6 atoms, 294 k-points): 23 s (bands at 60 k-points) and 23 s (bands at 126 k-points) on 4 vCPUs (AMD EPYC).", "r²SCAN+rVV10 single point with band energies, 7 runs (6 atoms, 294 k-points): from 7 s (bands at 320 k-points) to 23 s (bands at 2,024 k-points) on 16 vCPUs, summing to 85 s.", "BoltzTraP2, band interpolation and Boltzmann transport, 5 runs (6 atoms, 3 bands): from 5 s (60 irreducible k-points) to 31 s (2,024 irreducible k-points) on 4 vCPUs (AMD EPYC), summing to 57 s.", "Together these used 30 vCPU-minutes."]}}